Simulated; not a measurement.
{"material": "Cu(001) on Pd₂Si(10−11) (Fe₂P structure)", "family": "metal films on silicides and a germanide", "design": {"metal": "Cu(001)", "substrate": "Pd2Si(10-11)"}, "interface": "Cu(001) on Pd₂Si(10−11) (Fe₂P structure)", "metal_structure": "fcc", "model": "A clean film on a clean face, at 0 K. It is strained to a common cell with at least six of its atoms to a layer, and never to a smaller one or a multiple of that, even where the two lattices match, so it usually meets the face at many different sites. The work of adhesion is the work to part them, or twice the metal's surface energy if that is less. The contact angle follows from it by the Young–Dupré equation.", "method": "r²SCAN+rVV10 with PAW at 450 eV, in the DFT code. The learned potential PET-MAD searched for the face's reconstruction and the film's placing, and DFT relaxed the lowest that it found, with the ceramic's lower half held and the film's outer layers rigid. There is no dipole correction. Each material's crystal and surface energy, and an insulator's band edges, were calculated once beforehand, and aren't among this design's timed runs.", "check_against_measurements": {"summary": "No measurement of wetting was found for these crystals, so the values are unchecked. On insulating oxides and halides, the same method's changes were 0.73 J/m² off, against 0.84 for predicting none.", "properties": {}}, "work_of_adhesion_J_per_m2": 2.71, "work_to_part_J_per_m2": 2.71, "work_to_part_before_sides_relax_J_per_m2": 3.03, "work_to_part_by_PET_MAD_J_per_m2": 2.24, "given_back_as_sides_relax_J_per_m2": {"film": 0.13, "ceramic": 0.19}, "contact_angle_degrees": 70, "metal_surface_energy_J_per_m2": 2.02, "ceramic_surface_energy_mean_of_both_faces_J_per_m2": 1.93, "first_layer_above_highest_ceramic_atom_angstrom": 1.7, "first_layer_to_nearest_ceramic_atom": {"Cu–Pd": {"least_angstrom": 2.43, "mean_angstrom": 2.62, "film_atoms": 14, "film_atoms_near_the_least": 12, "near_means_within_angstrom": 0.35}, "Cu–Si": {"least_angstrom": 2.29, "mean_angstrom": 2.8, "film_atoms": 14, "film_atoms_near_the_least": 5, "near_means_within_angstrom": 0.35}}, "in_the_top_angstrom_of_a_cell_of_the_bare_face": "2 Pd and 2 Si", "area_angstrom2": 85.1, "film_principal_strains": [0.0308, -0.0697], "angle_as_laid_between_film_shortest_in_plane_bond_and_face_shortest_repeat_degrees": 22.2, "k_mesh": [4, 2, 1], "crystals": ["Pd₂Si is indexed in P-62m, with a = 6.460 Å, c = 3.479 Å, as DFT relaxed it. It started from the Crystallography Open Database's entry 9017376, which PET-MAD relaxed first."], "structure_relaxed_by_PET_MAD": {"cell_angstrom": [[-7.337, 0.0, 0.0], [1.649, -11.601, 0.0], [0.0, 0.0, 26.323]], "elements": ["Pd", "Pd", "Pd", "Pd", "Pd", "Pd", "Si", "Si", "Pd", "Pd", "Si", "Si", "Si", "Si", "Pd", "Pd", "Pd", "Pd", "Pd", "Pd", "Pd", "Pd", "Pd", "Pd", "Si", "Si", "Pd", "Pd", "Si", "Si", "Si", "Si", "Pd", "Pd", "Pd", "Pd", "Pd", "Pd", "Pd", "Pd", "Pd", "Pd", "Si", "Si", "Pd", "Pd", "Si", "Si", "Si", "Si", "Pd", "Pd", "Pd", "Pd", "Cu", "Cu", "Cu", "Cu", "Cu", "Cu", "Cu", "Cu", "Cu", "Cu", "Cu", "Cu", "Cu", "Cu", "Cu", "Cu", "Cu", "Cu", "Cu", "Cu", "Cu", "Cu", "Cu", "Cu", "Cu", "Cu", "Cu", "Cu", "Cu", "Cu", "Cu", "Cu", "Cu", "Cu", "Cu", "Cu", "Cu", "Cu", "Cu", "Cu", "Cu", "Cu", "Cu", "Cu", "Cu", "Cu", "Cu", "Cu", "Cu", "Cu", "Cu", "Cu", "Cu", "Cu", "Cu", "Cu"], "positions_angstrom": [[-3.247, -0.358, 5.5], [-6.091, -6.158, 5.5], [-1.09, -4.524, 5.825], [-3.934, -10.324, 5.825], [-3.847, -4.386, 6.166], [0.646, -10.186, 6.166], [-2.537, -2.426, 6.376], [-5.381, -8.227, 6.376], [-5.015, -1.913, 6.878], [-0.522, -7.713, 6.878], [-6.132, -4.127, 6.707], [-1.638, -9.928, 6.707], [-6.928, -0.186, 7.255], [-2.434, -5.986, 7.255], [-0.384, -2.42, 7.457], [-3.228, -8.22, 7.457], [-2.121, -0.333, 8.05], [-4.965, -6.134, 8.05], [-0.341, -5.309, 8.306], [-3.185, -11.11, 8.306], [-2.681, -3.676, 8.591], [-5.525, -9.477, 8.591], [-5.462, -3.565, 9.062], [-0.968, -9.366, 9.062], [-4.123, -1.576, 9.264], [0.37, -7.376, 9.264], [-6.701, -1.156, 9.799], [-2.292, -6.89, 9.663], [-0.461, -3.329, 9.814], [-3.308, -9.146, 9.772], [-4.195, -5.218, 10.294], [0.347, -11.059, 10.263], [-2.109, -1.709, 10.67], [-4.963, -7.503, 10.597], [0.674, -5.275, 10.961], [-2.177, -11.131, 10.895], [-2.097, -4.516, 11.105], [-4.871, -10.34, 11.132], [-4.39, -3.205, 11.897], [0.156, -8.963, 11.647], [0.212, -2.828, 12.3], [-2.568, -8.522, 12.036], [-5.671, -0.905, 12.135], [-1.194, -6.678, 11.856], [-0.74, -0.252, 12.888], [-3.905, -6.151, 12.864], [-2.103, -2.768, 13.062], [-4.919, -8.509, 12.989], [-5.807, -4.64, 13.324], [-1.042, -10.253, 13.202], [-3.498, -0.908, 13.252], [0.692, -6.895, 13.3], [-1.286, -4.98, 13.545], [-3.654, -10.489, 13.511], [0.146, -1.885, 14.988], [-3.396, -2.033, 15.446], [-1.579, -3.505, 15.474], [0.318, -5.22, 15.419], [-5.314, -3.473, 15.307], [-3.442, -5.17, 15.246], [-1.622, -6.92, 15.218], [0.098, -8.675, 15.142], [-5.244, -6.898, 15.364], [-3.528, -8.505, 15.192], [-1.815, -10.236, 15.378], [-1.674, -0.261, 15.291], [-5.435, -10.303, 15.272], [-5.251, -0.488, 15.395], [0.257, -0.337, 17.118], [-3.413, -0.277, 17.213], [-1.594, -1.892, 17.228], [0.228, -3.531, 17.171], [-5.241, -1.976, 17.244], [-3.428, -3.645, 17.227], [-1.602, -5.294, 17.157], [0.185, -6.978, 17.128], [-5.292, -5.236, 17.193], [-3.48, -6.903, 17.136], [-1.708, -8.556, 17.144], [0.116, -10.216, 17.147], [-5.353, -8.592, 17.147], [-3.592, -10.237, 17.14], [0.251, -1.947, 19.042], [-3.418, -1.947, 19.042], [-1.61, -3.604, 19.042], [0.198, -5.261, 19.042], [-5.279, -3.604, 19.042], [-3.471, -5.261, 19.042], [-1.663, -6.918, 19.042], [0.145, -8.576, 19.042], [-5.332, -6.918, 19.042], [-3.524, -8.576, 19.042], [-1.716, -10.233, 19.042], [-1.557, -0.289, 19.042], [-5.384, -10.233, 19.042], [-5.226, -0.289, 19.042], [0.277, -0.289, 20.823], [-3.392, -0.289, 20.823], [-1.584, -1.946, 20.823], [0.224, -3.604, 20.823], [-5.252, -1.946, 20.823], [-3.444, -3.604, 20.823], [-1.636, -5.261, 20.823], [0.171, -6.918, 20.823], [-5.305, -5.261, 20.823], [-3.497, -6.918, 20.823], [-1.689, -8.576, 20.823], [0.118, -10.233, 20.823], [-5.358, -8.576, 20.823], [-3.55, -10.233, 20.823]]}, "structure_relaxed_by_DFT": {"cell_angstrom": [[-7.337, 0.0, 0.0], [1.649, -11.601, 0.0], [0.0, 0.0, 26.323]], "elements": ["Pd", "Pd", "Pd", "Pd", "Pd", "Pd", "Si", "Si", "Pd", "Pd", "Si", "Si", "Si", "Si", "Pd", "Pd", "Pd", "Pd", "Pd", "Pd", "Pd", "Pd", "Pd", "Pd", "Si", "Si", "Pd", "Pd", "Si", "Si", "Si", "Si", "Pd", "Pd", "Pd", "Pd", "Pd", "Pd", "Pd", "Pd", "Pd", "Pd", "Si", "Si", "Pd", "Pd", "Si", "Si", "Si", "Si", "Pd", "Pd", "Pd", "Pd", "Cu", "Cu", "Cu", "Cu", "Cu", "Cu", "Cu", "Cu", "Cu", "Cu", "Cu", "Cu", "Cu", "Cu", "Cu", "Cu", "Cu", "Cu", "Cu", "Cu", "Cu", "Cu", "Cu", "Cu", "Cu", "Cu", "Cu", "Cu", "Cu", "Cu", "Cu", "Cu", "Cu", "Cu", "Cu", "Cu", "Cu", "Cu", "Cu", "Cu", "Cu", "Cu", "Cu", "Cu", "Cu", "Cu", "Cu", "Cu", "Cu", "Cu", "Cu", "Cu", "Cu", "Cu", "Cu", "Cu"], "positions_angstrom": [[-3.247, -0.358, 5.5], [-6.091, -6.158, 5.5], [-1.09, -4.524, 5.825], [-3.934, -10.324, 5.825], [-3.847, -4.386, 6.166], [0.646, -10.186, 6.166], [-2.537, -2.426, 6.376], [-5.381, -8.227, 6.376], [-5.015, -1.913, 6.878], [-0.522, -7.713, 6.878], [-6.132, -4.127, 6.707], [-1.638, -9.928, 6.707], [-6.928, -0.186, 7.255], [-2.434, -5.986, 7.255], [-0.384, -2.42, 7.457], [-3.228, -8.22, 7.457], [-2.121, -0.333, 8.05], [-4.965, -6.134, 8.05], [-0.341, -5.309, 8.306], [-3.185, -11.11, 8.306], [-2.681, -3.676, 8.591], [-5.525, -9.477, 8.591], [-5.462, -3.565, 9.062], [-0.968, -9.366, 9.062], [-4.123, -1.576, 9.264], [0.37, -7.376, 9.264], [-6.702, -1.144, 9.81], [-2.292, -6.874, 9.658], [-0.468, -3.31, 9.779], [-3.315, -9.133, 9.742], [-4.173, -5.209, 10.272], [0.361, -11.044, 10.254], [-2.111, -1.68, 10.652], [-4.952, -7.492, 10.565], [0.679, -5.274, 10.94], [-2.183, -11.118, 10.89], [-2.072, -4.496, 11.092], [-4.861, -10.316, 11.116], [-4.39, -3.162, 11.842], [0.167, -8.926, 11.62], [0.172, -2.822, 12.249], [-2.583, -8.499, 12.01], [-5.677, -0.907, 12.157], [-1.186, -6.669, 11.836], [-0.728, -0.219, 12.84], [-3.94, -6.091, 12.786], [-2.136, -2.791, 13.052], [-4.919, -8.474, 12.975], [-5.806, -4.597, 13.27], [-1.041, -10.222, 13.145], [-3.48, -0.89, 13.232], [0.686, -6.857, 13.282], [-1.347, -5.005, 13.538], [-3.659, -10.477, 13.483], [0.14, -1.87, 14.91], [-3.406, -2.033, 15.403], [-1.575, -3.487, 15.421], [0.32, -5.217, 15.359], [-5.322, -3.468, 15.249], [-3.454, -5.168, 15.193], [-1.631, -6.928, 15.186], [0.102, -8.655, 15.1], [-5.237, -6.899, 15.304], [-3.529, -8.506, 15.15], [-1.806, -10.236, 15.304], [-1.678, -0.266, 15.228], [-5.441, -10.298, 15.215], [-5.252, -0.48, 15.344], [0.254, -0.335, 17.041], [-3.415, -0.272, 17.137], [-1.593, -1.889, 17.16], [0.227, -3.532, 17.102], [-5.248, -1.976, 17.171], [-3.433, -3.642, 17.155], [-1.601, -5.283, 17.081], [0.179, -6.97, 17.058], [-5.287, -5.236, 17.119], [-3.474, -6.901, 17.066], [-1.707, -8.57, 17.076], [0.119, -10.217, 17.075], [-5.355, -8.588, 17.072], [-3.588, -10.231, 17.066], [0.251, -1.944, 18.951], [-3.418, -1.944, 18.951], [-1.61, -3.602, 18.951], [0.198, -5.259, 18.951], [-5.279, -3.602, 18.951], [-3.471, -5.259, 18.951], [-1.663, -6.916, 18.951], [0.145, -8.574, 18.951], [-5.332, -6.916, 18.951], [-3.524, -8.574, 18.951], [-1.716, -10.231, 18.951], [-1.557, -0.287, 18.951], [-5.384, -10.231, 18.951], [-5.226, -0.287, 18.951], [0.277, -0.287, 20.732], [-3.392, -0.287, 20.732], [-1.584, -1.944, 20.732], [0.224, -3.602, 20.732], [-5.252, -1.944, 20.732], [-3.444, -3.602, 20.732], [-1.637, -5.259, 20.732], [0.171, -6.916, 20.732], [-5.305, -5.259, 20.732], [-3.497, -6.916, 20.732], [-1.69, -8.574, 20.732], [0.118, -10.231, 20.732], [-5.358, -8.574, 20.732], [-3.55, -10.231, 20.732]]}, "run_times": ["search of a film's placings with PET-MAD (110 atoms): 82 s on 16 vCPUs (AMD EPYC).", "r²SCAN+rVV10 relaxation of a slab, 5 runs (54 to 110 atoms): 26 to 558 s each on 16 vCPUs (AMD EPYC, Intel Xeon)."]}